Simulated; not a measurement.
{"formula": "Ag2GeS3", "space_group": "Cmc2_1", "property": "relaxed structure and ground state", "method": {"name": "PBE0", "program": "dft", "in_general": "The crystal is relaxed with density functional theory in a plane-wave PAW code, using PBE0, a hybrid functional with a quarter of exact exchange, with spin. DFT starts from a learned potential's guess (PET-MAD or PET-OMat) where that lies near the starting structure, and from the starting structure too where the guess goes far. A few collinear magnetic orders are tried wherever a moment survives, and the relaxation keeps the starting symmetry unless such an order lowers it. All this is at 0 K, for perfectly ordered crystals, without zero-point energy, spin–orbit coupling, a Hubbard U or long-range dispersion forces. Here r²SCAN relaxes each crystal first and searches its magnetic orders. PBE0 then relaxes it again on a coarser k-mesh, and its energy is corrected to the usual mesh by the change that r²SCAN shows between the two. In HSE06, where we tested it, that leaves an error of about 2 meV per atom in an insulator, and up to 20 in a metal. Where both functionals give a crystal no moments and a gap of over 0.15 eV, and r²SCAN shows that the coarser mesh displaces its structure, that is corrected in the same way.", "caveats": ["Here k is in the reciprocal axes of the conventional cell. PBE0 is meant for wide gaps. In our tests, those that it put under 5 eV were 0.5 eV too wide on average, though ZnO's and AgCl's were a little too narrow."]}, "structure": {"cell": {"a": 11.948, "b": 7.067, "c": 6.441}, "sites": [["Ag", "8b", 0.1574, 0.1475, 0], ["Ge", "4a", 0, 0.342, 0.4731], ["S", "4a", 0, 0.3605, 0.8357], ["S", "8b", 0.1543, 0.1976, 0.3912]], "relaxed_in": "PBE0", "starting_structure": "a calculated one from the Materials Project", "before_relaxation": {"space_group": "Cmc2_1", "cell": {"a": 11.824, "b": 7.03, "c": 6.446}, "sites": [["Ag", "8b", 0.1554, 0.1498, 0], ["Ge", "4a", 0, 0.3392, 0.4721], ["S", "4a", 0, 0.3598, 0.8358], ["S", "8b", 0.1563, 0.1938, 0.3896]]}}, "values": {"volume_Å3_per_atom": 22.66, "density_g_per_cm3": 4.7, "formation_energy_eV_per_atom": -0.32, "band_gap_eV": 2.38, "least_direct_gap_eV": 2.52, "magnetic_order": "none"}, "notes_on_the_results": {"notes": ["Relaxed Ag₂GeS₃: space group Cmc2_1, 12 atoms in the primitive cell, 22.66 Å³ per atom, 4.70 g/cm³", "Neighbours: Ag has 4 S at 2.54 to 2.63 Å [AgS₄ tetrahedron, angles 103 to 115°]. Ge has 4 S (2 at 2.17, 1 at 2.28 and 1 at 2.34 Å) [GeS₄ tetrahedron, angles 106 to 116°]. S1 has 2 Ge at 2.28 and 2.34 Å (116° apart) and 2 Ag at 2.63 Å. S2 has 1 Ge at 2.17 Å and 3 Ag (1 at 2.54, 1 at 2.55 and 1 at 2.60 Å). The shortest Ag–Ag distance is 3.76 Å, Ag–Ge 3.84 Å and Ge–Ge 3.92 Å.", "Formation energy: −0.320 eV per atom, from fcc Ag (space group Fm-3m), Ge (space group Fd-3m) and orthorhombic S₈ (space group Fddd).", "Magnetism: no moments. No lower state with moments came from a search in r²SCAN, or from a start with high spins in PBE0.", "r²SCAN had relaxed the crystal to 22.36 Å³ per atom.", "Band gap (PBE0): 2.38 eV, indirect, from a point near k = (1, 0.25, 0) to Γ. The least direct gap is 2.52 eV, at Γ. On this structure r²SCAN's gap is 1.00 eV, and its least direct gap is 1.20 eV. Here k is in the reciprocal axes of the conventional cell. PBE0 is meant for wide gaps. In our tests, those that it put under 5 eV were 0.5 eV too wide on average, though ZnO's and AgCl's were a little too narrow."]}, "run_times": {"this_calculation": ["r²SCAN single point, 5 runs (12 atoms): from 17 s (160 k-points) to 43 s (192 k-points) on 4 vCPUs (Intel Xeon), summing to 2.2 min.", "r²SCAN relaxation (12 atoms, 72 k-points, 6 steps): 10 s on 16 vCPUs (Intel Xeon).", "PBE0 single point, 2 runs (12 atoms, 36 k-points): 44 s and 66 s (spin-polarised) on 16 vCPUs (Intel Xeon).", "PBE0 single point, 2 runs (12 atoms, 36 k-points): 83 s and 2.3 min (spin-polarised) on 16 vCPUs (Intel Xeon).", "PBEsol+U single point (12 atoms, 3×3×3 k-mesh, spin-polarised): 8 s on 4 vCPUs (Intel Xeon).", "PBE0 relaxation (12 atoms, 36 k-points, 6 steps): 75 s on 16 vCPUs (Intel Xeon).", "r²SCAN single point with band energies, 2 runs (12 atoms, 36 k-points): 19 s (bands at 15 k-points) and 41 s (bands at 57 k-points) on 4 vCPUs (Intel Xeon).", "PBE0 single point with band energies (12 atoms, 64 k-points, bands at 1 k-point): 67 s on 16 vCPUs (Intel Xeon).", "Together these used 2.4 vCPU-hours."]}}